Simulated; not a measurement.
{"material": "amorphous Hf₂Sc₂O₇ on GaP", "family": "amorphous insulators on silicon, germanium and other cubic channels", "design": {"channel": "GaP", "host": "Hf", "guest": "Sc", "share": 0.5, "nitrogen": 0}, "what": "one periodic stack of amorphous Hf₂Sc₂O₇ and GaP(001), with two interfaces", "formula": "Ga48Hf22Sc22O89P40", "method": "A stack is periodic, with two abrupt interfaces on GaP(001), and has no native oxide, interlayer, hydrogen or fixed charge. Both of the channel's faces end in Ga. The insulator has just enough extra anions to take the electrons of the faces' cut bonds. The insulator was melted and quenched between the faces by the learned potential PET-MAD, with every mass set to 25 u, under restraints that keep the channel whole, its back bonds free of anions, the anions apart and the film unpolarised. Then r²SCAN relaxed it for up to about eight steps at one k-point, with the channel's inner planes held, and lined up the two sides by the potentials at their atoms. The insulator's edges are medians over 6 cells of the glass alone, which PET-MAD quenched and r²SCAN relaxed. They are from PBE0 with 1/ε∞ of exact exchange, in one snapshot of PET-MAD's zero-point and 300 K vibrations. The channel's edges are HSE06's at r²SCAN's lattice, with the valence edge raised as spin–orbit coupling raises r²SCAN's. The code is our DFT code, but for the channel's lattice and spin–orbit shift and the glass's ε∞, which are VASP's.", "check_against_measurements": {"summary": "This method failed its check, against internal photoemission from one group on 12 channels and photoemission from seven groups on silicon. Between channels, a change in the insulator's conduction edge over the channel's valence edge was 0.68 eV off (root mean square), where 0.5 was allowed and predicting no change gives 0.70. A change of insulator was 0.69 eV off for electrons, against 0.64, and 0.87 for holes, against 0.92. Without silica, both were about twice as far off as predicting no change. Against internal photoemission, the conduction edges of insulators other than silica lay 0.5 eV too low on silicon, on average, and 0.5 eV too high on germanium. Barriers for holes were 0.7 eV too high on average, and Al₂O₃'s and HfO₂'s on silicon 0.9 to 2.3 eV too high. Nine of the alloy channels weren't compared, SiGe among them. The channel's gap, which the barrier for electrons subtracts, is unchecked, as are the density, the permittivity and the bonds.", "properties": {}}, "caveats": ["The potential feels no long-range field, and it sets where the ions near the interface end up, and so the interface's dipole. Melting eight pairs again in r²SCAN moved their mean barriers by up to 0.7 eV, and the standard errors leave that out.", "A stack has a gap if r²SCAN gives it over 0.3 eV at its one k-point. The others are averaged in, and the mean is unsound if they are the majority.", "By our own rule, a cell is partly crystallised if its cations' strongest Bragg peak is over half a perfect crystal's. Glassy ones have 0.15 to 0.4 of it, and some lie between.", "The hybrid's gaps of these glasses can miss those of real films by about 2 eV either way. Silica's is 9.9 eV against a measured 8.9 (Afanas'ev and Stesmans, 2000)."], "this_stack": {"electron_barrier_ev": 1.638, "hole_barrier_ev": 2.205, "r2scan_gap_at_one_k_point_ev": 1.948}, "mean_of_all_stacks": {"electron_barrier_ev": 1.483, "hole_barrier_ev": 2.359, "percent_with_a_gap": 100.0}, "partly_crystallised": false, "strongest_bragg_peak_of_the_cations": 0.291, "mean_atom_of_the_channel_faces": {"bonds_to_insulator_anions": 2.062, "bonds_to_insulator_cations": 0.062, "bonds_along_the_face": 0.0, "share_with_under_four_bonds": 0.062}, "largest_force_left_ev_angstrom": 0.083, "quench_ps": 13.8, "structure_from_learned_potential": {"lattice_angstrom": [[10.9, 0.0, 0.0], [0.0, 10.9, 0.0], [0.0, 0.0, 30.349]], "sites_fractional": [["Ga", 0.0215, 0.0302, 0.4422], ["Ga", 0.253, 0.2697, 0.4699], ["Ga", 0.0038, 0.518, 0.4474], ["Ga", 0.2497, 0.726, 0.4485], ["Ga", 0.5038, 0.0103, 0.4439], ["Ga", 0.7435, 0.2186, 0.4497], ["Ga", 0.4914, 0.4907, 0.4593], ["Ga", 0.8072, 0.8215, 0.452], ["P", 0.1248, 0.3731, 0.4083], ["P", 0.3636, 0.1376, 0.4084], ["P", 0.1403, 0.8789, 0.4067], ["P", 0.3901, 0.621, 0.4049], ["P", 0.632, 0.3783, 0.412], ["P", 0.8782, 0.1295, 0.3983], ["P", 0.635, 0.8801, 0.4056], ["P", 0.875, 0.647, 0.4081], ["Ga", 0.0065, 0.2588, 0.3586], ["Ga", 0.2567, 0.0066, 0.3601], ["Ga", 0.0073, 0.7565, 0.3603], ["Ga", 0.2514, 0.4982, 0.3619], ["Ga", 0.5009, 0.2541, 0.3632], ["Ga", 0.7512, 0.0018, 0.3569], ["Ga", 0.5057, 0.7519, 0.36], ["Ga", 0.7491, 0.5058, 0.3631], ["P", 0.125, 0.125, 0.3143], ["P", 0.375, 0.375, 0.3143], ["P", 0.125, 0.625, 0.3143], ["P", 0.375, 0.875, 0.3143], ["P", 0.625, 0.125, 0.3143], ["P", 0.875, 0.375, 0.3143], ["P", 0.625, 0.625, 0.3143], ["P", 0.875, 0.875, 0.3143], ["Ga", 0.0, 0.0, 0.2694], ["Ga", 0.25, 0.25, 0.2694], ["Ga", 0.0, 0.5, 0.2694], ["Ga", 0.25, 0.75, 0.2694], ["Ga", 0.5, 0.0, 0.2694], ["Ga", 0.75, 0.25, 0.2694], ["Ga", 0.5, 0.5, 0.2694], ["Ga", 0.75, 0.75, 0.2694], ["P", 0.125, 0.375, 0.2245], ["P", 0.375, 0.125, 0.2245], ["P", 0.125, 0.875, 0.2245], ["P", 0.375, 0.625, 0.2245], ["P", 0.625, 0.375, 0.2245], ["P", 0.875, 0.125, 0.2245], ["P", 0.625, 0.875, 0.2245], ["P", 0.875, 0.625, 0.2245], ["Ga", 0.0, 0.25, 0.1796], ["Ga", 0.25, 0.0, 0.1796], ["Ga", 0.0, 0.75, 0.1796], ["Ga", 0.25, 0.5, 0.1796], ["Ga", 0.5, 0.25, 0.1796], ["Ga", 0.75, 0.0, 0.1796], ["Ga", 0.5, 0.75, 0.1796], ["Ga", 0.75, 0.5, 0.1796], ["P", 0.125, 0.125, 0.1347], ["P", 0.375, 0.375, 0.1347], ["P", 0.125, 0.625, 0.1347], ["P", 0.375, 0.875, 0.1347], ["P", 0.625, 0.125, 0.1347], ["P", 0.875, 0.375, 0.1347], ["P", 0.625, 0.625, 0.1347], ["P", 0.875, 0.875, 0.1347], ["Ga", 0.0026, 0.9961, 0.0891], ["Ga", 0.251, 0.2512, 0.09], ["Ga", 0.0034, 0.4895, 0.0876], ["Ga", 0.258, 0.7457, 0.0896], ["Ga", 0.5019, 0.9941, 0.0888], ["Ga", 0.7535, 0.2497, 0.0896], ["Ga", 0.5002, 0.4974, 0.0912], ["Ga", 0.7537, 0.7463, 0.0874], ["P", 0.1321, 0.3636, 0.0398], ["P", 0.3624, 0.1167, 0.0443], ["P", 0.1331, 0.8704, 0.0457], ["P", 0.3827, 0.6171, 0.0458], ["P", 0.6224, 0.3764, 0.0423], ["P", 0.8733, 0.1221, 0.0446], ["P", 0.6279, 0.8737, 0.0413], ["P", 0.8712, 0.6062, 0.0425], ["Ga", 0.0128, 0.2185, 0.9972], ["Ga", 0.2235, 0.0074, 0.9943], ["Ga", 0.0163, 0.7265, 0.006], ["Ga", 0.2438, 0.5126, 0.9984], ["Ga", 0.5201, 0.2141, 0.0099], ["Ga", 0.7404, 0.0132, 0.997], ["Ga", 0.5073, 0.7386, 0.9985], ["Ga", 0.7144, 0.5204, 0.9939], ["O", 0.3341, 0.1712, 0.5203], ["O", 0.999, 0.042, 0.8725], ["Sc", 0.5639, 0.4796, 0.5801], ["Hf", 0.6466, 0.9595, 0.6119], ["O", 0.1608, 0.3854, 0.6369], ["O", 0.9496, 0.3556, 0.5799], ["O", 0.0932, 0.1232, 0.6745], ["O", 0.4854, 0.5989, 0.6366], ["Sc", 0.7907, 0.2213, 0.8186], ["O", 0.2593, 0.1009, 0.8371], ["O", 0.6397, 0.9701, 0.7499], ["O", 0.3143, 0.5054, 0.9419], ["Hf", 0.8842, 0.9405, 0.8264], ["O", 0.9157, 0.8178, 0.9719], ["Sc", 0.7326, 0.6596, 0.9069], ["O", 0.1677, 0.3444, 0.5266], ["O", 0.6484, 0.1071, 0.654], ["O", 0.146, 0.5728, 0.8857], ["O", 0.885, 0.0536, 0.7059], ["O", 0.3647, 0.6868, 0.8699], ["O", 0.9424, 0.3109, 0.6701], ["O", 0.1204, 0.8407, 0.733], ["O", 0.6377, 0.8357, 0.6634], ["O", 0.115, 0.3668, 0.7239], ["O", 0.293, 0.6399, 0.7811], ["Sc", 0.7144, 0.1072, 0.7166], ["O", 0.1417, 0.6397, 0.979], ["Hf", 0.9731, 0.9418, 0.9289], ["O", 0.9946, 0.1182, 0.5651], ["O", 0.3239, 0.8745, 0.6819], ["O", 0.085, 0.6136, 0.5596], ["Hf", 0.9808, 0.7361, 0.7588], ["O", 0.8623, 0.8157, 0.8807], ["O", 0.7176, 0.4614, 0.934], ["O", 0.1201, 0.9127, 0.6342], ["O", 0.0336, 0.581, 0.7276], ["O", 0.6666, 0.0576, 0.5563], ["O", 0.9612, 0.3202, 0.954], ["Sc", 0.9786, 0.285, 0.5181], ["Hf", 0.38, 0.8454, 0.5468], ["O", 0.5456, 0.3287, 0.71], ["Hf", 0.3049, 0.5396, 0.6314], ["O", 0.4584, 0.9575, 0.5018], ["O", 0.3526, 0.4874, 0.5696], ["Hf", 0.0292, 0.4902, 0.6719], ["O", 0.3716, 0.9346, 0.777], ["Sc", 0.6514, 0.7851, 0.7385], ["O", 0.4935, 0.2456, 0.9064], ["Sc", 0.2229, 0.5328, 0.5202], ["O", 0.1621, 0.3725, 0.8253], ["Hf", 0.3094, 0.7947, 0.7425], ["O", 0.2199, 0.259, 0.9002], ["O", 0.7373, 0.2604, 0.8916], ["Sc", 0.0121, 0.9303, 0.6854], ["O", 0.1112, 0.8105, 0.9092], ["Hf", 0.5467, 0.5226, 0.6979], ["O", 0.5226, 0.2899, 0.5692], ["O", 0.1304, 0.1604, 0.7679], ["Sc", 0.5555, 0.2688, 0.6442], ["Hf", 0.2632, 0.6987, 0.9238], ["O", 0.3528, 0.4125, 0.4805], ["O", 0.2062, 0.9058, 0.5512], ["Sc", 0.5241, 0.137, 0.5269], ["O", 0.7018, 0.6254, 0.7022], ["Hf", 0.8782, 0.3825, 0.9043], ["Sc", 0.3152, 0.1192, 0.7706], ["Sc", 0.9163, 0.5299, 0.5657], ["O", 0.3256, 0.715, 0.505], ["Hf", 0.2587, 0.426, 0.8803], ["O", 0.5501, 0.8046, 0.5774], ["O", 0.9389, 0.303, 0.8487], ["Sc", 0.4588, 0.785, 0.6484], ["Hf", 0.2718, 0.0251, 0.6478], ["O", 0.1032, 0.1423, 0.48], ["Hf", 0.0161, 0.6919, 0.8647], ["O", 0.7954, 0.0122, 0.9387], ["O", 0.8304, 0.1892, 0.5009], ["O", 0.7511, 0.8231, 0.5084], ["O", 0.3855, 0.7786, 0.9613], ["O", 0.3808, 0.3276, 0.6372], ["O", 0.032, 0.8308, 0.8167], ["Hf", 0.3517, 0.122, 0.8941], ["O", 0.9337, 0.1043, 0.797], ["O", 0.6479, 0.346, 0.8228], ["Sc", 0.5101, 0.3367, 0.7762], ["O", 0.613, 0.1189, 0.9748], ["O", 0.0214, 0.6019, 0.8067], ["Hf", 0.0885, 0.1838, 0.8334], ["O", 0.4963, 0.1469, 0.7903], ["O", 0.8185, 0.8125, 0.7794], ["O", 0.9192, 0.9384, 0.4777], ["O", 0.3436, 0.4966, 0.6959], ["O", 0.3315, 0.1323, 0.698], ["O", 0.4236, 0.437, 0.8482], ["Sc", 0.8369, 0.0058, 0.5362], ["Hf", 0.0426, 0.2347, 0.6196], ["Sc", 0.138, 0.7565, 0.5988], ["O", 0.9007, 0.7871, 0.694], ["O", 0.8901, 0.5706, 0.8926], ["O", 0.8011, 0.244, 0.7504], ["O", 0.8128, 0.8996, 0.5981], ["Hf", 0.467, 0.6273, 0.8207], ["O", 0.3329, 0.3115, 0.7612], ["Hf", 0.2848, 0.3175, 0.6979], ["O", 0.9114, 0.5783, 0.6331], ["Sc", 0.3258, 0.3016, 0.5706], ["O", 0.4244, 0.9778, 0.6101], ["O", 0.3175, 0.728, 0.6007], ["Sc", 0.1543, 0.4976, 0.7759], ["Sc", 0.6492, 0.1017, 0.9057], ["O", 0.5995, 0.1399, 0.4681], ["O", 0.7189, 0.0427, 0.8387], ["O", 0.6402, 0.6605, 0.9687], ["O", 0.5017, 0.0134, 0.8746], ["Sc", 0.1698, 0.0781, 0.5397], ["O", 0.9318, 0.4594, 0.4994], ["O", 0.0676, 0.0671, 0.9717], ["Sc", 0.7885, 0.7076, 0.6508], ["O", 0.7327, 0.5906, 0.5749], ["O", 0.612, 0.5845, 0.8668], ["O", 0.5567, 0.782, 0.8011], ["Hf", 0.5886, 0.3927, 0.8812], ["O", 0.529, 0.5219, 0.7667], ["Sc", 0.6489, 0.7019, 0.5347], ["Hf", 0.9821, 0.2036, 0.7275], ["O", 0.3049, 0.023, 0.9434], ["O", 0.1376, 0.6084, 0.4673], ["O", 0.1519, 0.6265, 0.6494], ["O", 0.2169, 0.1588, 0.5993], ["O", 0.4717, 0.7202, 0.7149], ["O", 0.5623, 0.5533, 0.5106], ["Hf", 0.5435, 0.9764, 0.8092], ["O", 0.6317, 0.4259, 0.6385]]}, "structure_after_r2scan": {"lattice_angstrom": [[10.9, 0.0, 0.0], [0.0, 10.9, 0.0], [0.0, 0.0, 30.349]], "sites_fractional": [["Ga", 0.0176, 0.0297, 0.4404], ["Ga", 0.2509, 0.2655, 0.4684], ["Ga", 0.0009, 0.5175, 0.4462], ["Ga", 0.246, 0.7244, 0.4488], ["Ga", 0.5007, 0.0072, 0.4449], ["Ga", 0.7356, 0.2184, 0.4482], ["Ga", 0.4843, 0.4904, 0.4589], ["Ga", 0.8018, 0.8175, 0.4522], ["P", 0.1229, 0.372, 0.4079], ["P", 0.3631, 0.1354, 0.4085], ["P", 0.1382, 0.878, 0.4066], ["P", 0.3865, 0.6212, 0.4045], ["P", 0.627, 0.3787, 0.4116], ["P", 0.8742, 0.1313, 0.3974], ["P", 0.6323, 0.879, 0.4057], ["P", 0.8723, 0.6465, 0.4073], ["Ga", 0.0056, 0.2583, 0.3581], ["Ga", 0.2556, 0.0054, 0.36], ["Ga", 0.0059, 0.7554, 0.3601], ["Ga", 0.2496, 0.4975, 0.3616], ["Ga", 0.4998, 0.2524, 0.3629], ["Ga", 0.7494, 0.0002, 0.357], ["Ga", 0.5042, 0.7507, 0.3599], ["Ga", 0.7483, 0.5045, 0.3628], ["P", 0.125, 0.125, 0.3143], ["P", 0.375, 0.375, 0.3143], ["P", 0.125, 0.625, 0.3143], ["P", 0.375, 0.875, 0.3143], ["P", 0.625, 0.125, 0.3143], ["P", 0.875, 0.375, 0.3143], ["P", 0.625, 0.625, 0.3143], ["P", 0.875, 0.875, 0.3143], ["Ga", 0.0, 0.0, 0.2694], ["Ga", 0.25, 0.25, 0.2694], ["Ga", 0.0, 0.5, 0.2694], ["Ga", 0.25, 0.75, 0.2694], ["Ga", 0.5, 0.0, 0.2694], ["Ga", 0.75, 0.25, 0.2694], ["Ga", 0.5, 0.5, 0.2694], ["Ga", 0.75, 0.75, 0.2694], ["P", 0.125, 0.375, 0.2245], ["P", 0.375, 0.125, 0.2245], ["P", 0.125, 0.875, 0.2245], ["P", 0.375, 0.625, 0.2245], ["P", 0.625, 0.375, 0.2245], ["P", 0.875, 0.125, 0.2245], ["P", 0.625, 0.875, 0.2245], ["P", 0.875, 0.625, 0.2245], ["Ga", 0.0, 0.25, 0.1796], ["Ga", 0.25, 0.0, 0.1796], ["Ga", 0.0, 0.75, 0.1796], ["Ga", 0.25, 0.5, 0.1796], ["Ga", 0.5, 0.25, 0.1796], ["Ga", 0.75, 0.0, 0.1796], ["Ga", 0.5, 0.75, 0.1796], ["Ga", 0.75, 0.5, 0.1796], ["P", 0.125, 0.125, 0.1347], ["P", 0.375, 0.375, 0.1347], ["P", 0.125, 0.625, 0.1347], ["P", 0.375, 0.875, 0.1347], ["P", 0.625, 0.125, 0.1347], ["P", 0.875, 0.375, 0.1347], ["P", 0.625, 0.625, 0.1347], ["P", 0.875, 0.875, 0.1347], ["Ga", 0.0006, 0.9981, 0.0892], ["Ga", 0.2498, 0.2517, 0.0899], ["Ga", 0.0003, 0.4913, 0.0875], ["Ga", 0.256, 0.7471, 0.0896], ["Ga", 0.5004, 0.9958, 0.0884], ["Ga", 0.7515, 0.2506, 0.0892], ["Ga", 0.4991, 0.4981, 0.0906], ["Ga", 0.7503, 0.7478, 0.0872], ["P", 0.1268, 0.3631, 0.0403], ["P", 0.3599, 0.1174, 0.0437], ["P", 0.1298, 0.8717, 0.0457], ["P", 0.3783, 0.6172, 0.0452], ["P", 0.62, 0.3756, 0.0416], ["P", 0.8693, 0.1211, 0.0443], ["P", 0.6224, 0.8727, 0.0404], ["P", 0.8657, 0.6067, 0.0423], ["Ga", 0.0067, 0.2205, 0.9971], ["Ga", 0.2193, 0.0096, 0.9943], ["Ga", 0.0095, 0.7293, 0.0066], ["Ga", 0.2372, 0.5107, 0.999], ["Ga", 0.5158, 0.2154, 0.0075], ["Ga", 0.7372, 0.0111, 0.9963], ["Ga", 0.4993, 0.738, 0.9967], ["Ga", 0.7087, 0.5207, 0.9929], ["O", 0.3295, 0.1649, 0.5194], ["O", 0.9898, 0.04, 0.8722], ["Sc", 0.5574, 0.475, 0.58], ["Hf", 0.6422, 0.9505, 0.6129], ["O", 0.1493, 0.3835, 0.6362], ["O", 0.9443, 0.3552, 0.5779], ["O", 0.0843, 0.1244, 0.6735], ["O", 0.4768, 0.593, 0.6359], ["Sc", 0.7822, 0.2185, 0.8188], ["O", 0.248, 0.1023, 0.8367], ["O", 0.6296, 0.9673, 0.7503], ["O", 0.3036, 0.5026, 0.9424], ["Hf", 0.8707, 0.9366, 0.8269], ["O", 0.9094, 0.8206, 0.9723], ["Sc", 0.7193, 0.6579, 0.9055], ["O", 0.1632, 0.3401, 0.5253], ["O", 0.64, 0.1014, 0.6537], ["O", 0.1208, 0.5647, 0.8894], ["O", 0.8742, 0.0549, 0.7043], ["O", 0.3368, 0.6502, 0.8688], ["O", 0.9308, 0.311, 0.6685], ["O", 0.1103, 0.8388, 0.7326], ["O", 0.6212, 0.8353, 0.6663], ["O", 0.1013, 0.3662, 0.7228], ["O", 0.2807, 0.6365, 0.779], ["Sc", 0.7025, 0.1058, 0.7168], ["O", 0.136, 0.6403, 0.9804], ["Hf", 0.9689, 0.9445, 0.9297], ["O", 0.9843, 0.1158, 0.563], ["O", 0.3141, 0.8722, 0.6808], ["O", 0.0813, 0.6085, 0.5593], ["Hf", 0.9697, 0.7355, 0.7591], ["O", 0.8481, 0.8114, 0.8803], ["O", 0.7071, 0.4588, 0.9335], ["O", 0.1096, 0.9102, 0.6337], ["O", 0.0175, 0.5793, 0.7269], ["O", 0.668, 0.0495, 0.5573], ["O", 0.952, 0.3218, 0.9541], ["Sc", 0.9777, 0.2879, 0.5163], ["Hf", 0.3715, 0.8422, 0.5477], ["O", 0.5415, 0.3207, 0.7101], ["Hf", 0.2962, 0.5336, 0.631], ["O", 0.4555, 0.9506, 0.5022], ["O", 0.3457, 0.4812, 0.5692], ["Hf", 0.0167, 0.4908, 0.6711], ["O", 0.3588, 0.9327, 0.7761], ["Sc", 0.637, 0.7809, 0.7383], ["O", 0.4883, 0.2429, 0.9075], ["Sc", 0.2188, 0.5303, 0.5196], ["O", 0.1533, 0.3738, 0.8245], ["Hf", 0.2979, 0.7929, 0.7415], ["O", 0.2171, 0.2653, 0.9004], ["O", 0.73, 0.2587, 0.8907], ["Sc", 0.0005, 0.9293, 0.6849], ["O", 0.1005, 0.8078, 0.9087], ["Hf", 0.5396, 0.5157, 0.697], ["O", 0.5161, 0.2825, 0.5692], ["O", 0.1174, 0.1601, 0.7671], ["Sc", 0.5448, 0.2616, 0.6444], ["Hf", 0.2485, 0.693, 0.9248], ["O", 0.3473, 0.4092, 0.4796], ["O", 0.1978, 0.9023, 0.5504], ["Sc", 0.52, 0.1276, 0.5287], ["O", 0.6894, 0.6243, 0.7017], ["Hf", 0.8696, 0.3817, 0.904], ["Sc", 0.3025, 0.1165, 0.7702], ["Sc", 0.9083, 0.5296, 0.5645], ["O", 0.321, 0.7111, 0.5051], ["Hf", 0.2492, 0.4329, 0.8789], ["O", 0.5426, 0.801, 0.5789], ["O", 0.9309, 0.3008, 0.8485], ["Sc", 0.4489, 0.778, 0.6489], ["Hf", 0.2619, 0.0222, 0.6466], ["O", 0.0981, 0.1405, 0.4786], ["Hf", 0.0021, 0.6888, 0.865], ["O", 0.7908, 0.0124, 0.9376], ["O", 0.8265, 0.1894, 0.499], ["O", 0.7514, 0.8141, 0.5091], ["O", 0.3808, 0.7744, 0.9573], ["O", 0.3694, 0.3177, 0.6364], ["O", 0.0197, 0.8297, 0.8167], ["Hf", 0.3422, 0.1254, 0.8938], ["O", 0.9219, 0.0993, 0.797], ["O", 0.6389, 0.3409, 0.8216], ["Sc", 0.4977, 0.3321, 0.7762], ["O", 0.6089, 0.1155, 0.9745], ["O", 0.0116, 0.6009, 0.8067], ["Hf", 0.0767, 0.181, 0.8328], ["O", 0.4835, 0.1433, 0.7897], ["O", 0.8059, 0.8094, 0.7797], ["O", 0.9102, 0.9407, 0.4752], ["O", 0.3363, 0.4861, 0.6944], ["O", 0.3198, 0.1267, 0.6974], ["O", 0.4168, 0.4251, 0.8453], ["Sc", 0.8352, 0.0223, 0.5308], ["Hf", 0.0328, 0.2344, 0.6188], ["Sc", 0.1285, 0.7512, 0.5993], ["O", 0.8912, 0.7871, 0.6957], ["O", 0.8724, 0.5676, 0.8896], ["O", 0.7931, 0.2429, 0.7501], ["O", 0.8016, 0.8708, 0.6073], ["Hf", 0.4535, 0.6176, 0.8192], ["O", 0.3213, 0.3069, 0.7593], ["Hf", 0.2692, 0.3106, 0.6969], ["O", 0.9055, 0.5839, 0.631], ["Sc", 0.3205, 0.2953, 0.5695], ["O", 0.4115, 0.9791, 0.6072], ["O", 0.3085, 0.7234, 0.6003], ["Sc", 0.1409, 0.4958, 0.7748], ["Sc", 0.6401, 0.0998, 0.9055], ["O", 0.5971, 0.1356, 0.4697], ["O", 0.7069, 0.0411, 0.8383], ["O", 0.6343, 0.6608, 0.968], ["O", 0.4907, 0.0134, 0.8739], ["Sc", 0.1628, 0.0745, 0.5384], ["O", 0.928, 0.4592, 0.4979], ["O", 0.0624, 0.0686, 0.9716], ["Sc", 0.7821, 0.7145, 0.6504], ["O", 0.7226, 0.5803, 0.5731], ["O", 0.597, 0.581, 0.866], ["O", 0.5378, 0.7775, 0.801], ["Hf", 0.5798, 0.389, 0.8801], ["O", 0.5177, 0.5172, 0.7659], ["Sc", 0.6416, 0.6994, 0.5348], ["Hf", 0.9699, 0.2046, 0.7265], ["O", 0.2972, 0.0246, 0.9426], ["O", 0.1336, 0.6071, 0.4665], ["O", 0.1454, 0.6231, 0.6502], ["O", 0.205, 0.1566, 0.5977], ["O", 0.4575, 0.7135, 0.7142], ["O", 0.553, 0.553, 0.5102], ["Hf", 0.5312, 0.9739, 0.8088], ["O", 0.6215, 0.4196, 0.6383]]}, "definitions": "The barrier for holes is the channel's valence edge less the insulator's, and that for electrons is the insulator's conduction edge less the channel's. By our own rule, the glass's valence edge passes over one filled level for every 20 anions, which in oxides usually puts it 0.2 to 0.7 eV under the highest, and with nitrogen can put it further. Its conduction edge passes over up to as many empty levels that are spread over fewer than ten atoms.", "run_times": ["r²SCAN and HSE06 on the channel's crystal in our DFT code (8 atoms): 15 s on 16 vCPUs (AMD EPYC).", "melt, quench and vibrations of the glass with PET-MAD, 6 runs (99 atoms): 1,914 to 2,050 s each on 4 vCPUs (AMD EPYC).", "r²SCAN relaxation of the glass in our DFT code, 6 runs (99 atoms): 105 to 473 s each on 16 vCPUs (AMD EPYC, Intel Xeon).", "levels of the glass in our DFT code, once with HSE06 and twice with dielectric-dependent PBE0, 6 runs (99 atoms): 345 to 867 s each on 16 vCPUs (AMD EPYC, Intel Xeon).", "melt and quench of the insulator on the channel with PET-MAD, 10 runs (221 atoms): 519 to 1,224 s each on 16 vCPUs (AMD EPYC, Intel Xeon).", "r²SCAN relaxation of the stack in our DFT code, 10 runs (221 atoms): 170 to 660 s each on 16 vCPUs (AMD EPYC, Intel Xeon)."]}